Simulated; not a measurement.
{"material": "Pt2Al3", "structure_type": "space group P-3m1", "space_group": "P-3m1 (164)", "method": "Plane-wave PAW DFT, on a perfect, fully ordered crystal. r²SCAN, PBEsol and RPBE each relaxed it at 0 K within its space group, and searched its primitive cell for a lower electronic or magnetic state. Each keeps its own lattice. The main method is r²SCAN, whose lattice and moments any further method takes, with no such search. Spin–orbit coupling is left out unless it's named. Each film or square line is a flawless single crystal at 295 K, with the bulk's bands, and with walls that are assumed to scatter every electron diffusely. Grain boundaries, liners, surface states and confinement are left out, so the narrowest widths only show that model's limit. It's solved in the relaxation-time approximation, in which each state takes the transport time of the nearest patch of the Fermi surface in the bulk's full Boltzmann solution for scattering by phonons. A mean is over 192 evenly spread orientations, as for long grains in series.", "lab_check": "This model passed its lab check on elemental metals' films. With diffuse faces the main method differed from 16 measured rises in resistivity of thin single-crystal films, of 6 elemental metals and nearly all from one laboratory, by 39% on average (12 too low), where our limit for passing is 50%, and gave about half of the one magnet's. It differed from 12 less certain values by a factor of 1.5 on average. An earlier study of this model missed a stricter limit on more films. Lines are unchecked. No compound has a firm check.", "conventional_cell_by_method": {"r²SCAN": {"a_A": 4.2112, "c_A": 5.1934}, "PBEsol": {"a_A": 4.2044, "c_A": 5.1843}, "RPBE": {"a_A": 4.2645, "c_A": 5.2654}}, "primitive_cell_in_r²SCAN": {"vectors_A": [[4.2112, 0.0, 0.0], [-2.1056, 3.647, 0.0], [0.0, 0.0, 5.1934]], "fractional_sites": [["Al", 0.0, 0.0, 0.0], ["Al", 0.3333, 0.6667, 0.6471], ["Al", 0.6667, 0.3333, 0.3529], ["Pt", 0.3333, 0.6667, 0.1663], ["Pt", 0.6667, 0.3333, 0.8337]]}, "largest_difference_from_a_fuller_solution_on_the_Cartesian_axes_at_5_to_20_nm_percent": {"r²SCAN": 0.6, "PBEsol": 0.5, "RPBE": 0.4, "r²SCAN with spin–orbit coupling": 0.6}, "widths_nm": [2, 3, 4, 5, 7, 10, 15, 20, 30, 50], "mean_resistivity_uohm_cm": {"r²SCAN": {"bulk": 6.44, "film": [42.0, 31.8, 26.3, 22.9, 18.7, 15.4, 12.6, 11.1, 9.59, 8.29], "line": [101.0, 69.8, 54.2, 44.8, 34.0, 25.8, 19.3, 16.1, 12.8, 10.1]}, "PBEsol": {"bulk": 6.51, "film": [41.4, 31.4, 26.0, 22.7, 18.6, 15.3, 12.6, 11.1, 9.59, 8.32], "line": [98.6, 68.4, 53.2, 44.0, 33.5, 25.4, 19.1, 15.9, 12.7, 10.1]}, "RPBE": {"bulk": 7.36, "film": [43.8, 33.3, 27.7, 24.1, 19.9, 16.4, 13.6, 12.1, 10.5, 9.19], "line": [102.0, 70.9, 55.3, 45.8, 35.0, 26.7, 20.2, 17.0, 13.7, 11.0]}, "r²SCAN with spin–orbit coupling": {"bulk": 7.49, "film": [45.8, 34.8, 28.9, 25.2, 20.7, 17.1, 14.1, 12.5, 10.8, 9.42], "line": [108.0, 75.1, 58.5, 48.4, 36.9, 28.1, 21.2, 17.7, 14.2, 11.3]}}, "least_and_most_of_the_orientations_tried_in_r²SCAN_uohm_cm": {"film": {"5 nm": [14.5, 36.9], "10 nm": [10.2, 23.9], "20 nm": [7.74, 16.6]}, "line": {"5 nm": [28.5, 68.4], "10 nm": [17.2, 38.6], "20 nm": [11.2, 23.5]}}, "by_top_face_in_r²SCAN_uohm_cm": {"(0001), with the current along [11-20]": {"film": {"5 nm": 14.8, "10 nm": 10.3, "20 nm": 7.75}, "line": {"5 nm": 28.5, "10 nm": 17.2, "20 nm": 11.2}}, "(0001), with the current at right angles to [11-20]": {"film": {"5 nm": 14.8, "10 nm": 10.3, "20 nm": 7.75}, "line": {"5 nm": 30.3, "10 nm": 17.8, "20 nm": 11.3}}, "(10-10), with the current along [-12-10]": {"film": {"5 nm": 17.1, "10 nm": 11.8, "20 nm": 8.63}, "line": {"5 nm": 28.6, "10 nm": 17.2, "20 nm": 11.2}}, "(10-10), with the current at right angles to [-12-10]": {"film": {"5 nm": 30.7, "10 nm": 21.3, "20 nm": 15.8}, "line": {"5 nm": 52.1, "10 nm": 32.7, "20 nm": 21.7}}, "(11-20), with the current along [0001]": {"film": {"5 nm": 28.3, "10 nm": 20.4, "20 nm": 15.4}, "line": {"5 nm": 52.1, "10 nm": 32.7, "20 nm": 21.7}}, "(11-20), with the current at right angles to [0001]": {"film": {"5 nm": 17.0, "10 nm": 11.6, "20 nm": 8.49}, "line": {"5 nm": 30.3, "10 nm": 17.8, "20 nm": 11.3}}, "(10-11), with the current along [-12-10]": {"film": {"5 nm": 16.1, "10 nm": 11.2, "20 nm": 8.3}, "line": {"5 nm": 28.5, "10 nm": 17.2, "20 nm": 11.2}}, "(10-11), with the current at right angles to [-12-10]": {"film": {"5 nm": 32.4, "10 nm": 21.1, "20 nm": 14.8}, "line": {"5 nm": 64.5, "10 nm": 36.1, "20 nm": 21.7}}}, "mean_resistivity_of_a_10_nm_line": {"range_across_methods_as_percent_of_their_mean": 10.0, "over_copper's_in_the_same_functional": {"r²SCAN": 3.18, "PBEsol": 3.17, "RPBE": 3.08, "r²SCAN with spin–orbit coupling": 3.46}}, "mean_resistivity_of_a_5_nm_line": {"range_across_methods_as_percent_of_their_mean": 9.6, "over_copper's_in_the_same_functional": {"r²SCAN": 3.09, "PBEsol": 3.07, "RPBE": 2.97, "r²SCAN with spin–orbit coupling": 3.34}}, "run_times": ["r²SCAN relaxation of the crystal, with a search for lower electronic states, in the DFT code (5 atoms): 82 s on 16 vCPUs (AMD EPYC).", "PBEsol relaxation of the crystal, with a search for lower electronic states, in the DFT code (5 atoms): 45 s on 32 vCPUs (AMD EPYC).", "RPBE relaxation of the crystal, with a search for lower electronic states, in the DFT code (5 atoms): 47 s on 32 vCPUs (AMD EPYC).", "r²SCAN phonons and phonon-limited resistivity, in the DFT code (5 atoms): 674 s on 32 vCPUs (AMD EPYC).", "PBEsol phonons and phonon-limited resistivity, in the DFT code (5 atoms): 320 s on 32 vCPUs (AMD EPYC).", "RPBE phonons and phonon-limited resistivity, in the DFT code (5 atoms): 320 s on 32 vCPUs (AMD EPYC).", "r²SCAN with spin–orbit coupling phonons and phonon-limited resistivity, in the DFT code (5 atoms): 2,509 s on 32 vCPUs (AMD EPYC)."]}